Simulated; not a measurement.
{"formula": "B4C", "space_group": "R-3m", "property": "an insulator's optical gap, which is its quasiparticle gap less the exciton's binding", "method": {"name": "G₀W₀ with the Bethe–Salpeter equation, starting from the crystal as relaxed in r²SCAN", "program": "dft", "as_run": ["Optical gap by G₀W₀ and the Bethe–Salpeter equation, in the DFT code, from r²SCAN's states on its structure from r²SCAN. Spin–orbit coupling, phonons and the ions' screening are left out."], "by_quantity": ["optical gap: G₀W₀ and the Bethe–Salpeter equation, for the lowest exciton, which may be dark or indirect"], "in_general": "The lowest singlet exciton's binding energy is taken off G₀W₀'s gap from r²SCAN, which copper can make 1 eV too low. Spin–orbit coupling, phonons and the ions' screening are left out. The result missed 45 measured optical gaps above 3 eV by 0.4 eV on average, against HSE06's 0.8. It was 0.3 eV too high in d⁰ and f⁰ oxides under 5 eV, probably partly because our basis is incomplete, and averaged 0.3 too low above 5 eV. The DFT code calculates the quasiparticle levels and solves the equation. Our own scripts extrapolate both in k-points and basis, subtract the binding from the gap, and use the Wannier–Mott formula for an exciton that is too wide.", "caveats": ["No parameter was fitted to measurement, but r²SCAN is G₀W₀'s usual start here because it came nearest to measured gaps in tests, which may have included this crystal.", "This is the ideal B₁₂(CCC) structure that was first published. Real boron carbide has mostly B₁₁C icosahedra and C–B–C chains, and a model of that is calculated apart."]}, "notes": ["Optical gap by G₀W₀ and the Bethe–Salpeter equation, in the DFT code, from r²SCAN's states on its structure from r²SCAN. Spin–orbit coupling, phonons and the ions' screening are left out."], "values": {"optical_gap_by_G₀W₀_and_the_Bethe–Salpeter_equation_in_eV": 2.5, "energy_of_the_lowest_direct_exciton_by_G₀W₀_and_the_Bethe–Salpeter_equation_in_eV": 2.54, "excess_of_the_least_direct_gap_over_the_band_gap_by_G₀W₀_before_the_exciton_in_eV": 0.04, "binding_energy_of_the_exciton_that_the_optical_gap_counts_in_eV": 0.14, "band_gap_by_G₀W₀_before_the_exciton_in_eV": 2.64, "is_found_to_have_a_dark_or_weak_lowest_exciton_with_no_bright_line_within_0.4_eV_(counted_as_no_if_its_brightness_isn't_calculated)": false}, "structure": {"cell": {"a": 5.632, "c": 12.076}, "sites": [["B", "18h", 0.1079, 0.8921, 0.3861], ["B", "18h", 0.166, 0.834, 0.1404], ["C", "3a", 0, 0, 0], ["C", "6c", 0, 0, 0.1098]], "relaxed_in": "r²SCAN", "starting_structure": "a calculated one from the Materials Project"}, "notes_on_the_results": {"notes": ["Band gap by G₀W₀: 2.64 eV, indirect, from a point near k = (0.33, 0, 0.29) to a point near k = (0.54, 0, 0.17). At their nearest, the two edges' k-points lie 0.28 Å⁻¹ apart. The least direct gap is 2.68 eV, at the zone-boundary point k = (0.5, 0, 0.5). Here k is in the reciprocal axes of the conventional cell.", "On r²SCAN's bands, all moved by one shift, the equation binds the lowest singlet exciton by 0.14 eV below the least direct gap, with an electronic permittivity of 7.38 in the random-phase approximation, after numerical corrections to the 0.18 and 0.15 eV that meshes of 216 and 512 k-points give. G₀W₀'s own levels, by a run on a coarse mesh, hardly change that.", "The lowest singlet (2 states alike) is dark, with an oscillator strength under 0.0001 per nm³. It sets the optical gap all the same, since it can still absorb a little, by itself or with a phonon. No bright line lies below the direct gap.", "Optical gap: 2.50 eV, with a numerical error of about 0.06 eV. The binding energy is taken off the band gap, which lies a little under the least direct one."], "on_the_method": {"uncertainty_of_the_calculation": {"optical gap": "0.06 eV"}}}, "run_times": {"this_calculation": ["G₀W₀@r²SCAN quasiparticle energies with their ground state, 6 runs (15 atoms): from 5 s (4 k-points, 275 bands, 100 eV screening cutoff) to 3.5 min (4 k-points, 2,033 bands, 400 eV screening cutoff) on 4 vCPUs (Intel Xeon), summing to 8.0 min.", "r²SCAN single point with band energies, 4 runs (15 atoms): from 4 s (80 k-points, bands at 5 k-points) to 13 s (7×7×7 k-mesh, bands at 53 k-points) on 4 vCPUs (Intel Xeon), summing to 33 s.", "r²SCAN DFPT permittivity and Born charges with their ground state (15 atoms, 6×6×6 k-mesh, 6×6×6 k-mesh for the field's response in a reduced basis, 10×10×10 k-mesh for the sum of the electric susceptibility): 26 s on 16 vCPUs (Intel Xeon).", "BSE@r²SCAN singlet and triplet excitons with their ground state and RPA screening, 5 runs (15 atoms): from 6 s (4×4×4 k-mesh, 3 valence and 2 conduction bands, 89 empty bands in the screening, 50 eV screening cutoff) to 2.6 min (8×8×8 k-mesh, 3 valence and 2 conduction bands, 89 empty bands in the screening, 50 eV screening cutoff) on 16 vCPUs, summing to 4.0 min.", "BSE@G₀W₀@r²SCAN singlet exciton with its quasiparticle energies and ground state (15 atoms, 6×6×6 k-mesh, 3 valence and 2 conduction bands, 251 empty bands in the screening, 100 eV screening cutoff): 3.3 min on 16 vCPUs (AMD EPYC).", "Together these used 2.6 vCPU-hours."]}}